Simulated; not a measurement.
{"formula": "CaGa2O4", "space_group": "P2_1/c", "property": "doping limits", "method": {"name": "r²SCAN supercells of the charged native defects, at one k-point, corrected for their size, and set against HSE06's band edges", "program": "VASP 6.6.1, with our DFT code for the band edges and the permittivity, and pydefect 0.10.1 for the correction", "known_error": "Where two crystals' limits differed by 0.75 eV or more, the one with the lower value had reached the higher measured carrier density in 26 of 26 p-type pairs, mostly against three oxides, and 36 of 47 n-type ones, and in wide gaps the limits can be too hopeful by 0.7 eV or more."}, "notes": ["The limits are from vacancies of Ca, Ga and O; interstitial Ca, Ga and O; the antisites O on Ca, O on Ga, Ca on O, Ga on O, Ga on Ca and Ca on Ga. Of the sites of Ga and O, only three each were calculated. Net charges are in brackets, with any spin. With its electrons paired, each is taken at its usual charges, or, if it has none, at growing charges of both signs, up to one that is too great for it, and beyond 4 only as far as its ions' full charges lead. Unpaired electrons are tried where one of those states has a level for them. A listed state needn't be the defect's stable one anywhere in the gap, and at a high charge may include carriers that the host traps beside it. The supercell has 112 atoms, and its images lie 11.9 Å apart. There, at one mean-value k-point, away from Γ, VASP relaxed 143 defect structures with PBEsol, and then, with r²SCAN, each defect's best at each charge that it held. A relaxation stops, often at its first step in the second functional, once it is predicted to gain under 4 meV more in the first or 8 meV in the second, and that gain is counted. One that runs out of steps may have up to 50 meV left. The size correction (after Kumagai and Oba) uses a static permittivity of 9.2 to 11.5 by axis.", "A limit is the Fermi level at which the first of these native defects costs nothing, and says nothing of whether a dopant dissolves or is shallow.", "The remaining notes are on the crystal's structure and ground state.", "The gap in r²SCAN is typically 20 to 30% too narrow, by our tests."], "caution": "Some of these results are doubtful; see the notes after them.", "values": {"host_band_gap_eV": 4.88, "p_type_limit_above_valence_band_eV": 1.61, "n_type_limit_below_conduction_band_eV": -0.08, "growth_for_these_limits": "the best for each doping"}, "structure": {"cell": {"a": 7.967, "b": 8.807, "c": 10.588, "beta": 94.86}, "sites": [["Ca", "4e", -0.0009, 0.2127, 0.1297], ["Ca", "4e", 0.4615, 0.236, 0.1468], ["Ga", "4e", 0.1749, 0.554, 0.1392], ["Ga", "4e", 0.2356, 0.059, 0.3698], ["Ga", "4e", 0.2898, 0.6096, 0.6177], ["Ga", "4e", 0.3011, 0.0951, 0.8907], ["O", "4e", 0.029, 0.5285, 0.825], ["O", "4e", 0.1362, 0.7426, 0.0702], ["O", "4e", 0.2085, 0.0703, 0.044], ["O", "4e", 0.2317, 0.2454, 0.2856], ["O", "4e", 0.2753, 0.0848, 0.5411], ["O", "4e", 0.2752, 0.587, 0.303], ["O", "4e", 0.3723, 0.5633, 0.7819], ["O", "4e", 0.4871, 0.6639, 0.5525]], "relaxed_in": "r²SCAN", "starting_structure": "a measured one from the Crystallography Open Database"}, "ground_state": {"method": "r²SCAN", "program": "our DFT code", "energy_above_hull_meV_per_atom": 1, "magnetic_order": "none"}, "notes_on_the_results": {"notes": ["Aligned by the mean electrostatic potential, HSE06's valence-band top lies 0.77 eV below r²SCAN's, and its conduction-band bottom 0.35 eV above r²SCAN's, whose gap is 3.76 eV with the supercell's settings. The chemical potentials are bounded by the crystal's competing phases, calculated in our DFT code with r²SCAN at 0 K, and by O₂ at 1000 K and 1 bar, with free energies from CODATA and the NIST-JANAF tables. Any lower form of its own formula is ignored. These energies put the crystal 1 meV per atom above its competing phases of other formulas, which is within the functional's error, so it is taken as level with them, which narrows the chemical potentials' range or fixes them.", "p-type limit: 1.61 eV, counted from the valence-band top into the gap. With the Fermi level there, interstitial Ca (2+) costs nothing. This is with chemical potentials, counted from the elements at 0 K, of −5.62 eV for Ca, −3.59 eV for Ga and −1.10 eV for O, in equilibrium with O₂ gas at 1000 K and 1 bar, solid CaGa₄O₇ from the Materials Project and solid Ca₃Ga₄O₉ from the Materials Project.", "In that growth, with the Fermi level at the valence-band top, the formation energies, in the order in which the donors would pin it, are −3.22 eV for interstitial Ca (2+), −3.91 eV for interstitial Ga (3+), −2.38 eV for the O vacancy (2+), −4.07 eV for Ca on O (4+), −3.97 eV for Ga on O (5+), −0.79 eV for Ga on Ca (+), −1.75 eV for Ga on O (4+, spin 1/2), −1.23 eV for Ca on O (3+, spin 1/2), −0.68 eV for interstitial Ga (2+, spin 1/2), −0.60 eV for Ga on O (3+), 0.69 eV for Ca on O (2+), 1.50 eV for O on Ca (4+, spin 1), 1.99 eV for O on Ga (4+, spin 3/2), 2.66 eV for O on Ga (3+, spin 1), 2.64 eV for Ga on O (2+, spin 1/2), 3.35 eV for O on Ga (2+, spin 1/2), 4.08 eV for O on Ca (2+), 2.08 eV for interstitial Ga (+), 4.02 eV for O on Ca (+, spin 1/2), 5.21 eV for O on Ga (+) and 5.58 eV for Ga on O (+). Where a defect costs more at a greater charge, by these energies it never takes that charge with the Fermi level in the gap. For a lower form of O on Ca (4+, spin 1) and a lower form of Ga on O (5+) there is only a rough estimate from PBEsol, by which each would pin the Fermi level later. Interstitial Ca (2+) has 5 O at 2.26 to 2.41 Å.", "n-type limit: −0.08 eV, counted from the conduction-band bottom into the gap, and so inside the band. Only with the Fermi level there would interstitial O (2−) cost nothing. In a gap this wide, the error in that edge leaves it open whether n-type doping is hindered. This is with chemical potentials, counted from the elements at 0 K, of −3.33 eV for Ca, −0.14 eV for Ga and −3.40 eV for O, in equilibrium with solid CaGa₄O₇ from the Materials Project, solid Ca₃Ga₄O₉ from the Materials Project and solid GaO from our own calculations. The limit depends on how stable solid GaO really is, for which only a predicted structure was used.", "In that growth, with the Fermi level at the conduction-band bottom, the formation energies, in the order in which the acceptors would pin it, are 0.17 eV for interstitial O (2−), 0.39 eV for the Ca vacancy (2−), 1.20 eV for the Ga vacancy (3−), 2.64 eV for O on Ca (4−), 3.75 eV for O on Ga (5−), 0.83 eV for Ca on Ga (−), 4.57 eV for O on Ga (4−, spin 1/2), 1.14 eV for Ga on Ca (−), 3.96 eV for O on Ca (3−, spin 1/2), 4.05 eV for Ga on O (3−), 3.34 eV for the Ga vacancy (2−, spin 1/2), 3.58 eV for Ga on O (2−, spin 1/2), 5.38 eV for O on Ga (3−), 2.37 eV for interstitial O (−, spin 1/2), 5.02 eV for O on Ca (2−), 3.38 eV for Ga on O (−), 7.21 eV for O on Ga (2−, spin 1/2), 4.57 eV for the Ca vacancy (−, spin 1/2), 7.84 eV for O on Ca (−, spin 1/2) and 8.81 eV for O on Ga (−). Where a defect costs more at a greater charge, by these energies it never takes that charge with the Fermi level in the gap. For a lower form of O on Ga (5−) there is only a rough estimate from PBEsol, by which it would pin the Fermi level later. Interstitial O (2−) has 3 Ga at 1.98 to 2.21 Å and 1 Ca at 2.45 Å, and one O atom has moved 1.0 Å away from it.", "HSE06 often falls short in a gap this wide. DD-RSH-CAM, a hybrid whose exact exchange follows the crystal's screening in r²SCAN, puts the band edges 6.8 eV apart, by our DFT code and without spin–orbit coupling. In oxides that is often 0.5 eV or more too wide. With its edges in place of HSE06's, the same defects would give a p-type limit of 3.03 eV and an n-type limit of 0.41 eV. In our tests on four oxides and nitrides, published n-type limits lay within about 0.2 eV of DD-RSH-CAM's, and three p-type ones between the two hybrids'.", "Ca on O (2−) and Ca on O (−) are left out, since each doesn't hold that charge here, and gives electrons to the conduction band or to distant atoms. Whether a defect holds a charge was tested only in PBEsol or r²SCAN, so a state that is left out might be held with the Fermi level between r²SCAN's band edge and HSE06's. The n-type limit lies beyond r²SCAN's own band edge, so such a state could pin the Fermi level sooner. A hole or an electron in a wide orbital that is made of a band's own states is taken to move with that band's edge from r²SCAN to HSE06. The formation energies above include that change, which is 0.77 eV for the Ca vacancy (−, spin 1/2).", "Another form of this crystal is 3 meV per atom lower, so this one may be unstable to a distortion that this supercell can't hold."]}, "run_times": {"this_property": ["Our DFT code, r²SCAN single point (56 atoms, 18 k-points): 14 s on 16 vCPUs (AMD EPYC).", "Our DFT code, HSE06 single point (56 atoms, 8 k-points): 2.6 min on 32 vCPUs (AMD EPYC).", "Our DFT code, r²SCAN single point with band energies (56 atoms, 36 k-points, bands at 4 k-points): 22 s on 16 vCPUs (AMD EPYC).", "Our DFT code, r²SCAN DFPT Γ-point phonons, permittivity and Born charges with their ground state (56 atoms, 18 k-points, further k-points of its own for the field's response): 12 min on 16 vCPUs (AMD EPYC).", "pydefect, finite-size charge corrections, 185 runs: 2 to 4 s each on 4 vCPUs, summing to 7.8 min.", "Our DFT code, r²SCAN DFPT permittivity and Born charges with their ground state (56 atoms, 18 k-points, further k-points of its own for the field's response): 92 s on 16 vCPUs (AMD EPYC).", "Our DFT code, RPA@r²SCAN dielectric matrix at one q-point with its ground state (56 atoms, 1 k-point, 3,088 empty bands, 100 eV screening cutoff): 3.1 min on 16 vCPUs (AMD EPYC).", "Our DFT code, DD-RSH-CAM single point (56 atoms, 8 k-points): 4.3 min on 32 vCPUs (AMD EPYC).", "Its runs, timed or not, include those on the perfect crystal, and any on an element, but not those behind its hull of competing phases."]}}